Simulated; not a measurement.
{"formula": "TaN", "space_group": "P-62m", "property": "dilute substitutional solute", "of": {"solute": "Mg", "on_the_site_of": "Ta"}, "method": {"name": "r²SCAN supercell, relaxed in a fixed cell and corrected for its strain", "program": "dft", "known_error": "In pure non-magnetic metals, plain r²SCAN missed 22 measured heats of solution by 0.13 eV on average and up to 0.5, 32 changes of volume by 0.6 Å³ and up to 3.8, with transition metals' the worst, and 18 bindings with a vacancy by 0.07 eV and up to 0.2, and all three heats at saturation were 0.3 to 0.7 eV too high; no compound was checked."}, "notes": ["One atom of Mg took the place of one of Ta in a supercell of 72 atoms that repeats every 10.2 Å, and the atoms were relaxed in the fixed cell. Each of two unlike sites was calculated.", "No site between the atoms was calculated. Each relaxation kept its starting symmetry, so a lower form with less would have been missed. Zero-point motion and the entropy of vibrations are left out.", "An element's sites are numbered in the order in which the structure lists them.", "The values leave out spin–orbit coupling."], "structure": {"cell": {"a": 5.201, "c": 2.908}, "sites": [["Ta", "1a", 0, 0, 0], ["Ta", "2d", "1/3", "2/3", 0.5], ["N", "3f", 0.3923, 0, 0]], "relaxed_in": "r²SCAN", "starting_structure": "a measured one from the Crystallography Open Database"}, "values": {"heat_of_solution_from_its_element_eV": null, "heat_of_solution_at_saturation_eV": null, "change_of_volume_Å3_per_solute_atom": null}, "ground_state": {"method": "r²SCAN", "program": "dft", "energy_above_hull_meV_per_atom": 0, "magnetic_order": "none"}, "notes_on_the_results": {"notes": ["With the Mg on Ta2, a check fails. The electrons or holes that it frees crowd the bands of so small a supercell, which can make its energy far too high. So the numbers below are only as calculated, and none counts as a value.", "Its heat of solution on Ta2 is −0.88 eV, counted from hcp Mg (space group P6_3/mmc), so dissolving it gives off heat. That is for the growth of the host that favours the solute most, with a chemical potential, counted from the element at 0 K, of −1.69 eV for Ta, in equilibrium with N₂ gas at 1000 K and 1 bar. It would be 0.05 eV on Ta1. At saturation the heat on Ta2 is 1.08 eV, with chemical potentials, counted from the elements at 0 K, of −0.66 eV for Mg and −0.39 eV for Ta, in equilibrium with solid MgTa₂N₃ from the Materials Project. The higher that is, the less dissolves there. The other elements' sites weren't calculated, and may be cheaper.", "Relaxing moves the nearest atoms: 6 N by 0.03 Å outwards on average. By the cell's stress and the host's bulk modulus, each atom of Mg would shrink the crystal by 0.8 Å³, or 7% of a mean atom's volume. No moment was put on the solute."]}, "run_times": {"this_property": ["Choice of a supercell: 3 s on 16 vCPUs (Intel Xeon).", "r²SCAN single point, 3 runs (6 atoms, 2,592 k-points): 24 to 29 s each on 4 vCPUs (AMD EPYC), summing to 80 s.", "r²SCAN single point, 4 runs (72 atoms): from 60 s (3×3×3 k-mesh, spin-polarised) to 3.8 min (6×6×6 k-mesh) on 16 vCPUs (AMD EPYC), summing to 9.1 min.", "r²SCAN relaxation in a fixed cell, 4 runs (72 atoms, 3×3×3 k-mesh): from 42 s (4 steps) to 64 s (5 steps) on 16 vCPUs (AMD EPYC), summing to 3.5 min.", "Together these used 3.5 vCPU-hours.", "Its runs, timed or not, include those on the perfect crystal, but not any shared ones behind its elements' energies and its competing phases."]}}